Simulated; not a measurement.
{"title": "Selective deposition: binding and first reactions of HBpin [pinacolborane] on bare W(110)", "notation": "A star marks what is bound to the surface. pin is pinacolato.", "series": [{"series": "Selective deposition: HBpin [pinacolborane] on each surface", "what_changes": "the surface"}, {"series": "Selective deposition: each inhibitor on bare W(110)", "what_changes": "the inhibitor"}], "method": {"slab": "The slab was cut from the bulk crystal, with 4 atomic layers. The lowest 2 are held at the bulk's places. For this record DFT relaxed all but the 32 held atoms of the slab's 64 (W₆₄), in a periodic cell of 10.95 by 10.95 Å at 109° (1.13 nm²) that is 27.5 Å high.", "dft": "Plane-wave PAW DFT, with a cutoff of 540 eV (around which the plane waves fade out), a 3×3 mesh of k-points centred on Γ, Gaussian smearing of 0.2 eV and a dipole correction. Each gas is one molecule in a box, at the same cutoff. Structures were converged on r²SCAN+rVV10's own forces, to 0.03 eV/Å unless a doubt says otherwise, by our optimiser, in which a learned potential only chooses the next point. Each energy is then a single point with a search for lower electronic states, magnetic ones included. The values in optB88-vdW, rev-vdW-DF2 and RPBE are such single points on r²SCAN+rVV10's structures, and not those methods' own minima or saddles. RPBE has no dispersion term, so can put a state that dispersion binds, as it does a large adsorbed molecule, far too high.", "search_for_poses": "Poses of the whole molecule were proposed by the learned potential PET-MAD-S 1.6.0 and another learned potential, from 240 starts and by brief heating. DFT relaxed 6 of the lowest. The bound state is the lowest that stayed whole, of those and of the reactions' own starts, and a lower one may exist.", "search_for_reactions": "The sorts of reaction were chosen by rule, from the molecule's groups and the face's sites. Each was searched with the potential PET-MAD (PET-MAD-S 1.6, learned from r²SCAN without spin), with D3(BJ) added, from many docked starts at a few sites of each kind and from the lowest poses, by climbing from half-made bonds and by driving them. DFT followed the likeliest paths of the likeliest sorts, going by their tops and by how firmly their products are held. A product is its own path's, and a lower one may lie at another site. A saddle has a negative curvature in DFT, and was followed down on both sides. No barrier was searched for between the gas, the bound state and a path's own start. A lower path, or another reaction altogether, may exist.", "warnings": "The optimiser's points go through the program's interface for dynamics, which can warn of a trajectory's energy whenever the search jumps to an unrelated structure. A real change of electronic state at a given structure shows against its single point, and is then listed as a doubt.", "states": "All of these are r²SCAN+rVV10's, unless a key names another method. An atom's number is its place in the cell, and a bonded neighbour is any atom within about 1.3 times the sum of the covalent radii, which at a saddle can be a mere contact. Energies count from the surface before the step, with any arriving gas far away. An imaginary wavenumber is from DFT's curvature along a direction that the optimiser's model gave, so its size is a lower limit. Where a molecule has no bound empty level, its LUMO is a state of its box. A d band's centre is taken from 10 eV below the Fermi level to 5 eV above. The dipole is the whole cell's, and is positive where its positive end is on top. Lists of vibrations hold the other atoms still, and so can give a smaller imaginary one. Positions are those of the molecule and the atoms that hold it, with the vacuum along +z."}, "known_errors": ["This method's transition states missed our check against measurements: r²SCAN+rVV10 put 18 of 19, mostly of small molecules on silicon and metals, lower against the gas than experiments do, and was off by 0.38 eV on average (76% of their mean size, or 3.7 decades in a rate at 250 °C), and rev-vdW-DF2 by 0.30 eV (59%). A second check judged r²SCAN+rVV10's mean errors by pass marks that we fixed beforehand. Its measurements are mostly of small molecules, and its desorptions mostly of weakly bound ones, near 200 K. The 55 free-energy barriers to desorption from metals were 22% off, mostly too high, which passes, but is no better than guessing one value for all (rev-vdW-DF2 was 30% off, mostly too low, and misses). Without Au and Ag r²SCAN+rVV10's error is 32%, which would miss. The 31 on bare oxides and graphite were 18% off, which passes (rev-vdW-DF2 was 29% off, and misses). The 20 prefactors of desorption were 1.5 decades off, mostly too high, which only just passes, but is no better than guessing one value for all. The 16 free-energy barriers to a first reaction on metals were 26% off, mostly too low, which misses (rev-vdW-DF2 was 26% off, mostly too low, and misses). The 14 free-energy barriers to a layer's decomposition on metals were 51% off, mostly too high, which misses, and is no better than guessing one value for all (rev-vdW-DF2 was 50% off, and misses). The worst was four times too high, in a perfect layer that left its fragments no free site, and 3 more layers gave no value. The 10 chances that a precursor reacts at a collision were 4.2 decades off, too high in 8, which misses, and is no better than guessing one value for all (rev-vdW-DF2 was 4.0 decades off, too high in 8, and misses). About half of those references are our estimates from the dose that saturates a face, whereas the calculation is for its best site. The 12 chances that H₂ or CH₄ reacts at a collision with a metal were 1.6 decades off, too high in 12, which passes (rev-vdW-DF2 was 1.0 decades off, too high in 10, and passes). The 43 full layers' densities were 27% off, which misses. On metals the outcome was right for 42 of 43 molecules that react on heating, and 18 of 27 that leave whole, which misses. Another 5 of its slowest cases hadn't ended. No rate was checked for a precursor of Mo, Ru or Hf, on a native oxide, or for any precursor on a layer.", "In r²SCAN+rVV10, 39 bound states moved by 0.02 eV on average (1% of the binding), and by 0.2 eV at most. The tops of 34 fastest reactions moved by 0.11 eV (11% of the barrier): four were lower by 0.1 to 0.5 eV, and three were higher, the worst by 0.8 and 1.2 eV. Once a slower reaction's top fell by 0.5 eV, which made it the fastest. Both searches share their potentials and their rules for sites, so they can miss the same path.", "Outside the rates, energies are electronic ones, extrapolated to no smearing, with no zero-point, thermal or entropy terms and no spin–orbit coupling. They hold for this slab and coverage, and the slab's size wasn't varied for this case.", "The face is one ideal slab, without steps, defects or impurities other than any that its description names, and it carries one such molecule in each cell.", "These are calculated steps on ideal slabs, and no forecast of whether or where a film grows, even where the methods agree. A rule that we built on such steps called 22 of 50 published cases of selective deposition rightly (44%), where always saying “no selectivity” gets 25."], "binding": {"value": {"quantity": "adsorption energy, which is negative where it binds. With its sign turned it's the barrier to desorption, if none lies in the way of adsorption", "eV": {"r²SCAN+rVV10": -2.27, "optB88-vdW": -1.8, "rev-vdW-DF2": -1.85, "RPBE": -0.39}, "agreement": "The slab's 3 methods with dispersion agree on the sign, and span 0.47 eV, or 21% of r²SCAN+rVV10's value. RPBE, without dispersion, has the same sign as r²SCAN+rVV10."}, "relaxed_poses_above_the_lowest_in_r²SCAN+rVV10_eV": "0.00, 0.01, 0.01, 0.01, 0.02 (it reacted), 0.04. These are the relaxations' own energies, before any search for a lower magnetic state.", "held_by": "2 bonds between its B and the face's W, 1 bond between its H and the face's W and 2 bonds between its O and the face's W", "shortest_distances_Å": {"its B to the face's W": 2.29, "its H to the face's W": 1.81, "its O to the face's W": 2.24}, "its_most_stretched_bond": "B–H, by 18%", "states": {"the surface alone": {"bonded_neighbours_Å": {"W50": "10 W at 2.68 to 3.16"}, "bader_charges_e": {"W50": -0.06}, "work_function_eV": 4.99, "d_band_centres_from_the_fermi_level_eV": {"W50": -0.2}, "dipole_e_Å": 0.06}, "the free molecule": {"bonded_neighbours_Å": {"B65": "H66 1.19, O74 1.36, O67 1.36", "H66": "B65 1.19", "O67": "B65 1.36, C68 1.46"}, "bader_charges_e": {"B65": 2.23, "H66": -0.65, "O67": -1.34}, "homo_lumo_gap_eV": {"r²SCAN+rVV10": 6.58}}, "the bound molecule": {"bonded_neighbours_Å": {"W50": "H66 1.81, B65 2.29, 10 W at 2.71 to 3.23", "B65": "O74 1.39, O67 1.50, H66 1.40, W50 2.29, W62 2.66", "H66": "B65 1.40, W50 1.81", "O67": "B65 1.50, C68 1.51, W61 2.24, W49 2.38"}, "bader_charges_e": {"W50": 0.19, "B65": 1.35, "H66": -0.47, "O67": -1.32, "sum over the atoms from the gas": -0.73}, "work_function_eV": 3.8, "dipole_e_Å": 0.8}}, "vibrations": {"method": "r²SCAN+rVV10, harmonic, with imaginary wavenumbers written as negative", "moving_atoms": "C6H13BO2", "zero_point_energy_less_the_reactants_eV": -0.08, "wavenumbers_per_cm": [3132, 3116, 3114, 3106, 3093, 3088, 3074, 3072, 3032, 3014, 2998, 2985, 1738, 1507, 1492, 1490, 1481, 1471, 1465, 1458, 1450, 1406, 1396, 1383, 1382, 1284, 1271, 1262, 1216, 1207, 1179, 1127, 1108, 1014, 1003, 959, 946, 936, 928, 844, 803, 730, 699, 666, 657, 573, 530, 512, 445, 409, 392, 369, 355, 316, 313, 294, 283, 245, 228, 193, 163, 155, 117, 61, 55, 39]}, "positions_Å": "W49 3.66 5.10 12.70; W50 2.75 7.80 12.66; W61 0.89 5.15 12.68; W62 0.02 7.73 12.69; B65 1.75 6.85 14.50; H66 2.97 7.55 14.44; O67 2.15 5.40 14.52; C68 2.13 4.96 15.96; C69 1.80 3.49 16.03; C70 3.54 5.25 16.46; C71 1.04 5.92 16.53; C72 1.30 6.32 17.98; C73 -0.37 5.38 16.39; O74 1.16 7.12 15.72; H75 1.67 3.20 17.07; H76 2.62 2.90 15.61; H77 0.88 3.26 15.49; H78 4.25 4.69 15.86; H79 3.78 6.31 16.40; H80 3.64 4.92 17.50; H81 1.32 5.44 18.62; H82 2.24 6.86 18.08; H83 0.50 6.97 18.31; H84 -0.57 5.03 15.37; H85 -0.56 4.56 17.08; H86 -1.07 6.19 16.60"}, "reactions": [{"sort": "scission of its B–H bond", "equation": "HBpin → B(pin)* + H*", "reacting_bonds": {"where_the_path's_search_began": "with the molecule's B brought to a W atom bonded to ten W, and its H to a W atom bonded to ten W", "bonds_to_break": ["B65–H66"], "pairs_that_the_search_drew_together": ["B65–W52", "H66–W63"]}, "outcome": "One saddle was found on the path.", "values": [{"quantity": "barrier, from the bound molecule to the highest saddle", "eV": {"r²SCAN+rVV10": 0.08, "optB88-vdW": 0.1, "rev-vdW-DF2": 0.09, "RPBE": 0.08}, "agreement": "The slab's 3 methods with dispersion span 0.02 eV, about a value near zero."}, {"quantity": "energy of the highest saddle, from the reactants apart", "eV": {"r²SCAN+rVV10": -2.2, "optB88-vdW": -1.71, "rev-vdW-DF2": -1.76, "RPBE": -0.31}, "agreement": "The slab's 3 methods with dispersion agree on the sign, and span 0.49 eV, or 22% of r²SCAN+rVV10's value. RPBE, without dispersion, has the same sign as r²SCAN+rVV10."}, {"quantity": "reaction energy with all the products on the surface, from the reactants apart", "eV": {"r²SCAN+rVV10": -2.46, "optB88-vdW": -1.98, "rev-vdW-DF2": -2.02, "RPBE": -0.55}, "agreement": "The slab's 3 methods with dispersion agree on the sign, and span 0.48 eV, or 20% of r²SCAN+rVV10's value. RPBE, without dispersion, has the same sign as r²SCAN+rVV10."}], "states": [{"state": "the path's start", "is": "a minimum", "energy_eV": -2.27, "lengths_Å": {"B65–H66": 1.39, "B65–W52": 2.64, "H66–W63": 1.81}, "bonded_neighbours_Å": {"W52": "O74 2.24, 10 W at 2.71 to 3.23", "W63": "H66 1.81, B65 2.29, 10 W at 2.71 to 3.23", "B65": "O67 1.39, O74 1.50, H66 1.39, W63 2.29, W51 2.66", "H66": "B65 1.39, W63 1.81"}, "bader_charges_e": {"W52": 0.19, "W63": 0.19, "B65": 1.36, "H66": -0.48, "sum over the atoms from the gas": -0.73}, "work_function_eV": 3.8, "dipole_e_Å": 0.8, "other_bonds_since_the_reactants": "W51–B65, W52–O74, W63–B65 and W64–O74 formed"}, {"state": "the saddle", "is": "a saddle", "energy_eV": -2.2, "lengths_Å": {"B65–H66": 1.74, "B65–W52": 2.67, "H66–W63": 1.78}, "imaginary_wavenumber_per_cm": 617, "bonded_neighbours_Å": {"W52": "O74 2.28, 10 W at 2.70 to 3.25", "W63": "H66 1.78, B65 2.24, 10 W at 2.70 to 3.25", "B65": "O67 1.37, O74 1.49, W63 2.24, W51 2.71", "H66": "W63 1.78"}, "bader_charges_e": {"W52": 0.16, "W63": 0.21, "B65": 1.19, "H66": -0.35, "sum over the atoms from the gas": -0.79}, "work_function_eV": 3.77, "dipole_e_Å": 0.82, "other_bonds_since_the_reactants": "W51–B65, W52–O74 and W64–O74 formed"}, {"state": "the path's end", "is": "a minimum", "energy_eV": -2.46, "lengths_Å": {"B65–H66": 2.68, "B65–W52": 2.55, "H66–W63": 1.87}, "bonded_neighbours_Å": {"W52": "O74 2.29, 10 W at 2.69 to 3.31", "W63": "H66 1.87, B65 2.33, 10 W at 2.67 to 3.31", "B65": "O67 1.37, O74 1.49, W63 2.33, W51 2.48", "H66": "W63 1.87, W59 1.90"}, "bader_charges_e": {"W52": 0.15, "W63": 0.25, "B65": 1.04, "H66": -0.46, "sum over the atoms from the gas": -1.03}, "work_function_eV": 3.76, "dipole_e_Å": 0.82, "other_bonds_since_the_reactants": "W51–B65, W52–O74, W59–H66, W63–B65 and W64–O74 formed"}], "vibrations_at_its_top": {"method": "r²SCAN+rVV10, harmonic, with imaginary wavenumbers written as negative", "moving_atoms": "C6H13BO2", "zero_point_energy_less_the_reactants_eV": -0.15, "wavenumbers_per_cm": [3134, 3116, 3115, 3108, 3092, 3089, 3082, 3072, 3035, 3012, 3000, 2997, 1788, 1507, 1493, 1491, 1482, 1471, 1465, 1460, 1450, 1407, 1397, 1385, 1384, 1277, 1264, 1237, 1218, 1181, 1130, 1117, 1014, 1003, 961, 946, 937, 928, 838, 822, 745, 698, 662, 604, 575, 522, 514, 452, 406, 380, 370, 354, 322, 313, 294, 286, 243, 230, 186, 172, 155, 111, 64, 51, 43, -619]}, "positions_Å": {"the saddle": "W51 5.44 0.00 12.69; W52 4.59 2.59 12.67; W63 2.72 -0.07 12.66; W64 1.82 2.66 12.69; B65 3.61 0.89 14.48; H66 1.99 0.30 14.24; O67 4.08 0.56 15.73; C68 4.24 1.74 16.57; C69 3.89 1.34 17.99; C70 5.69 2.18 16.49; C71 3.25 2.78 15.95; C72 3.68 4.22 16.04; C73 1.81 2.59 16.39; O74 3.26 2.34 14.50; H75 3.91 2.20 18.65; H76 4.62 0.61 18.34; H77 2.90 0.88 18.04; H78 6.33 1.33 16.74; H79 5.96 2.51 15.48; H80 5.90 2.99 17.19; H81 3.77 4.51 17.09; H82 4.63 4.39 15.55; H83 2.92 4.87 15.59; H84 1.49 1.55 16.31; H85 1.69 2.91 17.43; H86 1.16 3.21 15.77", "the path's end": "W51 5.43 0.00 12.70; W52 4.60 2.59 12.66; W59 0.01 0.02 12.69; W63 2.69 -0.11 12.67; W64 1.83 2.65 12.70; B65 3.87 0.90 14.41; H66 1.38 -0.02 14.00; O67 4.31 0.57 15.67; C68 4.32 1.75 16.53; C69 4.02 1.28 17.94; C70 5.71 2.37 16.46; C71 3.20 2.66 15.94; C72 3.45 4.14 16.06; C73 1.80 2.29 16.38; O74 3.26 2.26 14.48; H75 3.92 2.13 18.62; H76 4.85 0.66 18.30; H77 3.11 0.68 17.98; H78 6.44 1.59 16.69; H79 5.93 2.75 15.46; H80 5.82 3.18 17.18; H81 3.54 4.42 17.11; H82 4.37 4.44 15.55; H83 2.62 4.71 15.63; H84 1.62 1.22 16.28; H85 1.64 2.59 17.42; H86 1.08 2.82 15.76"}}, {"sort": "scission of one of its C–H bonds", "equation": "HBpin → C₆H₁₂BO₂* + H*, by C–H scission", "reacting_bonds": {"where_the_path's_search_began": "at a C bonded to one C and three H, over one W atom", "bonds_to_break": ["C69–H77"], "pairs_that_the_search_drew_together": ["H77–W50", "C69–W50"]}, "outcome": "One saddle was found on the path.", "values": [{"quantity": "barrier, from the bound molecule to the highest saddle", "eV": {"r²SCAN+rVV10": 0.6, "optB88-vdW": 0.7, "rev-vdW-DF2": 0.59, "RPBE": 0.83}, "agreement": "The slab's 3 methods with dispersion span 0.11 eV, or 18% of r²SCAN+rVV10's value."}, {"quantity": "energy of the highest saddle, from the reactants apart", "eV": {"r²SCAN+rVV10": -1.67, "optB88-vdW": -1.11, "rev-vdW-DF2": -1.26, "RPBE": 0.44}, "agreement": "The slab's 3 methods with dispersion agree on the sign, and span 0.56 eV, or 34% of r²SCAN+rVV10's value. RPBE, without dispersion, has the opposite sign to r²SCAN+rVV10."}, {"quantity": "reaction energy with all the products on the surface, from the reactants apart", "eV": {"r²SCAN+rVV10": -2.73, "optB88-vdW": -2.11, "rev-vdW-DF2": -2.22, "RPBE": -0.5}, "agreement": "The slab's 3 methods with dispersion agree on the sign, and span 0.62 eV, or 23% of r²SCAN+rVV10's value. RPBE, without dispersion, has the same sign as r²SCAN+rVV10."}], "states": [{"state": "the saddle", "is": "a saddle", "energy_eV": -1.67, "lengths_Å": {"C69–H77": 1.45, "H77–W50": 1.82, "C69–W50": 2.42}, "imaginary_wavenumber_per_cm": 1124, "bonded_neighbours_Å": {"W50": "H77 1.82, C69 2.42, 10 W at 2.71 to 3.20", "C69": "H76 1.09, H75 1.10, C68 1.53, W50 2.42", "H77": "W50 1.82"}, "bader_charges_e": {"W50": 0.25, "C69": -0.24, "H77": -0.11, "sum over the atoms from the gas": -1.03}, "work_function_eV": 3.62, "dipole_e_Å": 0.91, "other_bonds_since_the_reactants": "W49–O67, W53–B65, W53–H66, W54–B65 and W54–O74 formed"}, {"state": "the path's end", "is": "a minimum", "energy_eV": -2.73, "lengths_Å": {"C69–H77": 2.65, "H77–W50": 2.04, "C69–W50": 2.24}, "bonded_neighbours_Å": {"W50": "H77 2.04, C69 2.24, 10 W at 2.72 to 3.23", "C69": "H75 1.09, H76 1.10, C68 1.52, W50 2.24", "H77": "W51 1.89, W55 1.98, W50 2.04"}, "bader_charges_e": {"W50": 0.45, "C69": -0.34, "H77": -0.49, "sum over the atoms from the gas": -1.61}, "work_function_eV": 3.81, "dipole_e_Å": 0.8, "other_bonds_since_the_reactants": "W49–O67, W51–H77, W53–B65, W53–H66, W54–O74 and W55–H77 formed"}]}], "rates": {"about": "Rates are by transition-state theory, from each named method's energies on r²SCAN+rVV10's structures, with a value for each temperature. The spread is the range of the methods' logarithms. rev-vdW-DF2 and optB88-vdW are close kin, so their agreement shows little. Gases are ideal, with their translation, rigid rotation, symmetry number and spin. Calculated vibrations are r²SCAN+rVV10's harmonic ones, of the whole molecule and of the surface's light atoms that it engages. A small imaginary one counts as real, and any under 50 cm⁻¹ is raised to that. Estimated vibrations come from a rule of ours, which turns a gas's rigid motions into soft vibrations and is fitted to calculated ones, so their prefactors are only typical ones. On 919 calculated states, most of them outside that fit, it misses the free energy's thermal part by 12% on average (about 13-fold in a rate at 280 °C), and by far more with bulky ligands, so it's shifted to match a like calculated state where there is one. Every site is taken to cover 0.2 nm², to match the calculated one, to ignore its neighbours and to trap each molecule that strikes it while it's empty. Desorption follows from that by detailed balance. “At once” marks a constant over kT/h, about 10¹³ s⁻¹, where this theory fails and no spread is given. A reaction's rate is how fast an unreacted site is converted for good, if that were its only reaction. A product can fall back until its by-product leaves, or until a further step uses it up, which is assumed to take a second. Only the time that a site spends unreacted is counted, so a rate can exceed that step's. An H atom that splits off an arriving molecule on a metal is assumed not to return. The rate includes the wait for a molecule, so it can't exceed the collisions, and methods that all reach that limit may still differ on the barrier. Tunnelling, other conformers and a weakly bound molecule's free gliding are left out, so the spread isn't the whole error. These are single steps on an ideal face, and not rates of growth.", "celsius": [150, 250, 350, 450], "gas_pressure_Pa": 10, "log10_collisions_with_a_site_per_second": [4.4, 4.3, 4.3, 4.2], "the_whole_molecule": {"vibrations": "calculated", "entropy_of_adsorption_J_per_mol_K_at_250_C_and_1_bar": -184, "desorption": {"log10_prefactor_per_second_at_250_C": 17.7, "arrhenius_activation_energy_eV_at_250_C": {"r²SCAN+rVV10": 2.27, "rev-vdW-DF2": 1.84, "optB88-vdW": 1.8}, "log10_rate_constant_per_second": {"r²SCAN+rVV10": [-9.3, -4.1, -0.6, 1.9], "rev-vdW-DF2": [-4.3, 0.0, 2.8, 4.8], "optB88-vdW": [-3.7, 0.4, 3.2, 5.1], "spread": [5.6, 4.5, 3.8, 3.2]}}, "log10_share_of_sites_taken_if_it_did_not_react": {"r²SCAN+rVV10": [0.0, 0.0, 0.0, 0.0], "rev-vdW-DF2": [0.0, 0.0, 0.0, -0.7], "optB88-vdW": [0.0, 0.0, 0.0, -0.9], "spread": [0.0, 0.0, 0.0, 0.9]}}, "reactions": [{"equation": "HBpin → B(pin)* + H*", "note": "By r²SCAN+rVV10 at 150 °C its H could return within a second, so its rate holds only if that H is carried off.", "vibrations": "calculated", "over_its_transition_state_from_the_bound_molecule": {"log10_prefactor_per_second_at_250_C": 13.4, "arrhenius_activation_energy_eV_at_250_C": {"r²SCAN+rVV10": 0.05, "rev-vdW-DF2": 0.06, "optB88-vdW": 0.06}, "log10_rate_constant_per_second": {"r²SCAN+rVV10": [12.9, 13.0, 13.1, 13.1], "rev-vdW-DF2": [12.8, 12.9, 13.0, 13.1], "optB88-vdW": [12.7, 12.8, 12.9, 13.0], "spread": [0.2, 0.2, 0.2, 0.1]}}, "log10_reverse_rate_constant_per_second": {"r²SCAN+rVV10": [9.8, 10.4, 10.8, 11.1], "rev-vdW-DF2": [9.8, 10.4, 10.8, 11.1], "optB88-vdW": [9.7, 10.3, 10.7, 11.0], "spread": [0.1, 0.1, 0.1, 0.1]}, "log10_chance_that_a_colliding_molecule_reacts_before_it_leaves": {"r²SCAN+rVV10": [0.0, 0.0, 0.0, 0.0], "rev-vdW-DF2": [0.0, 0.0, 0.0, 0.0], "optB88-vdW": [0.0, 0.0, 0.0, 0.0], "spread": [0.0, 0.0, 0.0, 0.0]}, "log10_rate_per_site_per_second_if_it_were_the_only_reaction": {"r²SCAN+rVV10": [4.4, 4.3, 4.3, 4.2], "rev-vdW-DF2": [4.4, 4.3, 4.3, 4.2], "optB88-vdW": [4.4, 4.3, 4.3, 4.2], "spread": [0.0, 0.0, 0.0, 0.0]}}, {"equation": "HBpin → C₆H₁₂BO₂* + H*, by C–H scission", "vibrations": "calculated and estimated", "over_its_transition_state_from_the_bound_molecule": {"log10_prefactor_per_second_at_250_C": 13.4, "log10_rate_constant_per_second": {"r²SCAN+rVV10": [7.3, 8.5, 9.3, 9.9], "rev-vdW-DF2": [7.5, 8.6, 9.4, 9.9], "optB88-vdW": [6.2, 7.6, 8.5, 9.2], "spread": [1.3, 1.0, 0.9, 0.7]}}, "log10_rate_per_site_per_second_if_it_were_the_only_reaction": {"r²SCAN+rVV10": [4.4, 4.3, 4.3, 4.2], "rev-vdW-DF2": [4.4, 4.3, 4.3, 4.2], "optB88-vdW": [4.3, 4.3, 4.3, 4.2], "spread": [0.1, 0.0, 0.0, 0.0]}}]}, "run_times": ["placing of the adsorbate's starts, by geometry alone: 5 s on 4 vCPUs (AMD EPYC).", "relaxations with a learned potential, and not DFT, 2 runs (86 atoms): 3 to 47 s each on one shared H100.", "anneals by molecular dynamics, and relaxations with a learned potential, and not DFT, 3 runs (86 atoms): 49 to 69 s each on one shared H100.", "search for poses with the learned potential PET-MAD-S 1.6.0 and D3 (86 atoms): 1,165 s on 16 vCPUs (AMD EPYC).", "r²SCAN+rVV10 relaxation, with the learned potential PET-MAD choosing the steps, 9 runs (64 to 86 atoms): 108 to 836 s each on 16 vCPUs (AMD EPYC, Intel Xeon).", "r²SCAN+rVV10 single point, with a search for lower electronic states, 10 runs (64 to 86 atoms): 536 to 1,919 s each on 16 vCPUs (AMD EPYC, Intel Xeon).", "r²SCAN+rVV10 relaxation of a molecule in the DFT code, with the learned potential PET-MAD choosing the steps (22 atoms): 32 s on 8 vCPUs (AMD EPYC).", "r²SCAN+rVV10 single point of a molecule in the DFT code, with a search for lower electronic states (22 atoms): 33 s on 8 vCPUs (AMD EPYC).", "search for the step's paths with the learned potential PET-MAD and D3(BJ), 2 runs (86 atoms): 830 to 1,520 s each on 16 vCPUs (AMD EPYC, Intel Xeon).", "r²SCAN+rVV10 search for saddles and their ends in the DFT code, with the learned potential PET-MAD choosing the steps, 2 runs (86 atoms): 2,567 to 6,127 s each on 32 vCPUs (Intel Xeon).", "rev-vdW-DF2 single point of a molecule in the DFT code, with a search for lower electronic states (22 atoms): 24 s on 8 vCPUs (AMD EPYC).", "optB88-vdW single point of a molecule in the DFT code, with a search for lower electronic states (22 atoms): 23 s on 8 vCPUs (AMD EPYC).", "RPBE single point of a molecule in the DFT code, with a search for lower electronic states (22 atoms): 15 s on 8 vCPUs (AMD EPYC).", "rev-vdW-DF2 single point, with a search for lower electronic states, 2 runs (64 to 86 atoms): 257 to 1,157 s each on 16 vCPUs (AMD EPYC, Intel Xeon).", "optB88-vdW single point, with a search for lower electronic states, 2 runs (64 to 86 atoms): 380 to 913 s each on 16 vCPUs (AMD EPYC, Intel Xeon).", "RPBE single point, with a search for lower electronic states, 2 runs (64 to 86 atoms): 257 to 542 s each on 16 vCPUs (AMD EPYC).", "rev-vdW-DF2 single points on 3 structures in the DFT code, with a search for lower electronic states, 2 runs (86 atoms): 1,283 to 1,564 s each on 16 vCPUs (AMD EPYC, Intel Xeon).", "optB88-vdW single points on 3 structures in the DFT code, with a search for lower electronic states, 2 runs (86 atoms): 1,178 to 1,559 s each on 16 vCPUs (AMD EPYC, Intel Xeon).", "RPBE single points on 3 structures in the DFT code, with a search for lower electronic states, 2 runs (86 atoms): 1,189 to 2,881 s each on 16 vCPUs (AMD EPYC, Intel Xeon).", "r²SCAN+rVV10 force constants by finite differences in the DFT code, 6 runs (86 atoms): 3,010 to 9,664 s each on 16 vCPUs (AMD EPYC, Intel Xeon).", "r²SCAN+rVV10 force constants by finite differences in the DFT code (22 atoms): 906 s on 8 vCPUs (AMD EPYC)."]}